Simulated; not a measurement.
{"formula": "ReO2Br2", "space_group": "I4/mmm", "property": "magnetic ground state among collinear orders", "method": {"name": "r²SCAN+rVV10", "program": "dft", "known_error": "On oxides and halides that come out as metals without a U in our tests, it told rightly whether a magnet has a net moment or is an antiferromagnet in 25 of 44, and gave moments to 32 of 38 that have no magnetic order. Its competing phases and elements may have used any of our builds. Put on one zero, their energies agreed within 0.13 meV per atom in nine of ten, but about one magnetic run in fifty ended in another state."}, "notes": ["The moments are spins alone, and a site's is that within a sphere whose radius is about 0.4 of its atom's shortest bond.", "The values with spin–orbit coupling rest on a further run, with no atom moved and the spins started along c. All the others leave it out.", "Without a U, r²SCAN+rVV10 can turn an insulating oxide or halide with moments into a metal.", "r²SCAN+rVV10 can give a metal moments that are too large, or that the real one lacks, and can choose the wrong order."], "caution": "Some of these results are doubtful; see the notes after them.", "structure": {"cell": {"a": 3.72, "c": 15.169}, "sites": [["Re", "2a", 0, 0, 0], ["O", "4c", 0, 0.5, 0], ["Br", "4e", 0, 0, 0.1632]], "relaxed_in": "r²SCAN+rVV10", "starting_structure": "a calculated one from the Open Quantum Materials Database"}, "values": {"magnetic_order": "antiferromagnetic", "kind_of_order_is_decided_in_this_method": true, "net_moment_μB_per_formula_unit": 0.0, "site_moments_μB": {"Re": [0.21, -0.21], "Br": [0.11, -0.11]}, "with_spin_orbit": {"sizes_of_spin_moments_μB": {"Re": 0.19}}, "without_it_on_the_same_k_points": {"sizes_of_spin_moments_μB": {"Re": 0.2}}, "list_of_orders": [{"order": "the ground state's order (spins opposed in none of the Re–Re pairs at 3.72 Å and all at 8.05 Å)", "energy_meV_per_magnetic_atom": -5.4}, {"order": "parallel spins", "energy_meV_per_magnetic_atom": 0}, {"order": "no moments", "energy_meV_per_magnetic_atom": 18.5}, {"order": "spins opposed in half of the Re–Re pairs at 3.72 Å and 3/4 at 8.05 Å", "energy_meV_per_magnetic_atom": 24}]}, "ground_state": {"method": "r²SCAN+rVV10", "program": "dft", "energy_above_hull_meV_per_atom": 0}, "notes_on_the_results": {"notes": ["By their coarse meshes of k-points, the list's energies can be several meV off.", "Spins are parallel out to 7.44 Å, and opposed in all of the Re–Re pairs at 8.03 Å and in none at 8.32 Å. The spins form alternating (001) layers, 7.6 Å apart. The pairs that O bridges at over 140° are Re–O–Re at 3.72 Å (180°), all parallel.", "This is the lowest state found from nine collinear starts. The list's distances and energies, per Re, are from rougher runs with fewer k-points, on the structure relaxed from parallel spins. With the two compared states relaxed and with the full k-points, this state lies 5.4 meV per Re below parallel spins."]}}